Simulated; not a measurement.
{"material": "amorphous SiO₂/largely crystalline HfO₂ with an oxide layer of 75% Al and 25% Nb", "family": "dipole layers between amorphous silica and largely crystalline hafnia", "design": {"dopant": "Nb", "codopant": "Al", "share": 75}, "added_cations_1e14_per_cm2": {"Al": 5.44, "Nb": 1.81}, "method": "Learned potentials made this structure. NEP89 quenched the two films, and PET-MAD relaxed them, and then, with every mass set to 25 u, melted the middle of the stack at 5000 K, held it at 3200 K for 4.5 ps, cooled it to 1400 K in 9 ps and then to 100 K, and relaxed it. r²SCAN at 500 eV (PAW, Γ point, dipole correction) then relaxed it for up to 12 steps, towards 0.12 eV/Å. Atoms tagged 0 stayed where the potentials put them, and those tagged 2 moved as one body. The undoped stacks' and crystalline oxides' values were calculated beforehand in the DFT code, with the same PAW files. A threshold shift is the vacuum step of a blank, which is the same stack with a layer of HfO₂, less this stack's.", "check_against_measurements": "This method missed its check: for six elements, differences between mean shifts were 0.32 V off, where 0.25 was allowed and predicting no change gives 0.44. That supports a large change's direction, and not its size. The other quantities are unchecked. Measured with Al alone, in other stacks: +40 mV for each 10¹⁴/cm² (Suarez-Segovia et al., IEEE Electron Device Letters), and +0.12 V for 0.56 nm of its oxide (Zheng et al., IEEE Transactions on Electron Devices, 2022). No measured shift was compared for Nb.", "limits": "There is no silicon channel, gate metal or fixed charge, and the layer was put at the interface by hand. The potentials have no explicit long-range electrostatics. PET-MAD's energies favour large dipoles more than r²SCAN's do, so it probably exaggerates differences between layers. The slab's free faces can set its gap. The melt's height is fixed by an assumed volume for each oxide, which the added thickness mostly repeats.", "note": "This is one small glass. Its step scatters from glass to glass by 0.6 to 1.2 V, depending on the layer, so only the mean of many is a prediction. A state's shares are as the DFT code divides it among the atoms, and another division would give other shares.", "zero_of_the_shifts": "The blank only adds HfO₂ to HfO₂, which should shift nothing, yet its vacuum step lies 0.26 ± 0.05 V from that of the stack with no layer, for an unknown cause. So the zero of these shifts is unsure by about that much, and those from the blank were mostly more negative than the measured ones.", "threshold_shift_of_all_cells_V": {"mean": 0.291, "standard_error": 0.074, "cells": 128, "mean_from_the_stack_with_no_layer": 0.556}, "r2SCAN": {"vacuum_step_hafnia_less_silica_eV": -2.316, "slab_gap_eV": 3.274, "highest_filled_state_shares": {"Si": 0.01, "O": 0.94, "Hf": 0.0, "Al": 0.05, "Nb": 0.01}, "lowest_empty_state_shares": {"Si": 0.0, "O": 0.3, "Hf": 0.06, "Al": 0.0, "Nb": 0.63}, "threshold_shift_V": 0.234, "largest_force_left_eV_per_angstrom": 0.089, "dopants": {"Al": {"effective_coordination_number": 4.15, "oxygen_bond_angstrom": 1.788, "share_of_its_oxygens_on_Si": 0.41, "share_of_its_oxygens_on_Hf": 0.45}, "Nb": {"effective_coordination_number": 4.24, "oxygen_bond_angstrom": 1.885, "share_of_its_oxygens_on_Si": 0.11, "share_of_its_oxygens_on_Hf": 0.44}}, "Si_O_Si_bridges": 42, "oxygens_on_one_Si": 12, "O_O_bonds": 0}, "structure_from_the_learned_potentials": {"cell_angstrom": [10.5, 10.5, 29.0], "elements": "Si Si Si O O Si O Si O O O O O Si O Si O Si O O O Si O O Si O O O O O Si Si Si O Si Si O Si O O O O Si O Si O O O O O Si Si O O O Si Si O O O Si O O Si O O O O O O O O Hf O O O Hf O O O O O O O O O O O Hf Hf O O O O Hf O Hf Hf Hf Hf Hf O O O O Hf O Hf O Hf Hf O O O O Hf O O Hf O Hf Hf Hf O O Hf Hf O Hf Hf O O O O Hf O O O O O O O O O O O O Al Al O Al Al O O O Al O Al O O O Nb O O O Nb", "tags": "1000001001111010101000100000111111001100000110100011111111101111011010001222122122122221111112211121212112121222112111222112211122122121112212211111111111111111111111", "positions_angstrom": [[4.301, 6.153, 11.954], [4.351, 6.326, 8.923], [2.448, 8.462, 8.074], [2.838, 4.144, 6.234], [7.627, 9.33, 5.376], [5.653, 1.527, 7.823], [5.145, 0.76, 9.133], [7.677, 0.293, 6.07], [6.146, 0.677, 6.504], [9.734, 2.633, 12.008], [4.276, 7.611, 16.07], [3.778, 6.294, 10.422], [4.071, 7.596, 12.686], [7.079, 5.138, 6.176], [8.423, 9.929, 11.779], [1.261, 4.443, 6.484], [1.206, 3.846, 10.755], [0.442, 7.311, 6.424], [4.556, 9.551, 11.035], [1.574, 8.473, 6.69], [0.241, 3.421, 5.682], [9.214, 2.897, 5.999], [8.448, 5.042, 11.995], [8.537, 1.519, 5.34], [8.112, 7.9, 6.006], [5.745, 7.101, 8.764], [7.882, 7.853, 7.627], [10.353, 6.924, 7.875], [9.258, 3.904, 9.848], [6.489, 6.32, 15.253], [0.09, 7.528, 9.368], [9.493, 10.135, 10.586], [7.447, 6.269, 11.661], [0.191, 6.118, 10.157], [7.291, 6.694, 8.616], [4.309, 4.074, 6.912], [7.494, 0.931, 14.004], [5.24, 6.264, 16.204], [3.362, 9.729, 8.422], [4.557, 2.524, 7.225], [8.149, 4.062, 5.615], [8.451, 0.153, 7.488], [8.473, 1.536, 8.357], [9.561, 8.696, 9.824], [3.957, 10.425, 9.781], [7.405, 5.312, 7.768], [1.494, 8.328, 9.377], [3.285, 7.091, 7.988], [7.002, 2.208, 8.426], [9.685, 7.836, 5.572], [4.038, 9.199, 12.57], [8.558, 3.548, 11.33], [7.839, 6.645, 10.115], [2.613, 3.447, 15.044], [10.253, 10.144, 14.07], [9.722, 4.484, 14.604], [1.845, 0.511, 11.718], [9.064, 0.956, 9.746], [0.434, 10.453, 11.219], [4.376, 4.826, 8.347], [0.73, 3.162, 12.149], [5.89, 5.812, 11.8], [1.684, 1.918, 12.524], [0.268, 4.565, 9.61], [0.984, 4.418, 8.103], [2.78, 0.825, 10.428], [7.719, 7.414, 12.751], [9.368, 2.627, 7.597], [2.712, 1.09, 19.113], [7.318, 6.586, 5.442], [1.026, 5.926, 5.846], [5.529, 4.662, 5.987], [9.282, 1.149, 18.376], [3.926, 6.387, 21.838], [6.414, 1.141, 23.597], [3.926, 9.887, 21.839], [4.036, 4.644, 18.316], [6.456, 6.388, 21.64], [1.209, 6.383, 21.661], [2.655, 4.621, 19.894], [6.413, 4.639, 23.594], [3.614, 1.134, 23.658], [5.241, 1.136, 19.951], [8.853, 8.135, 23.66], [1.168, 4.634, 23.617], [6.414, 8.144, 23.59], [9.183, 2.88, 21.846], [8.183, 2.93, 17.985], [6.428, 9.948, 19.448], [6.725, 2.895, 19.507], [5.78, 8.101, 19.959], [0.082, 4.587, 19.938], [5.349, 4.711, 19.976], [6.455, 9.894, 21.636], [2.465, 6.385, 23.241], [0.144, 1.172, 20.05], [1.604, 6.425, 19.572], [2.035, 7.345, 16.423], [10.301, 1.132, 22.14], [4.312, 9.838, 15.854], [7.706, 9.886, 23.225], [7.749, 1.126, 19.696], [1.21, 9.886, 21.66], [5.143, 10.156, 17.824], [0.363, 6.328, 17.961], [2.465, 2.883, 23.24], [5.602, 6.125, 17.832], [10.298, 4.632, 22.143], [8.314, 6.538, 18.252], [7.706, 6.385, 23.227], [2.465, 9.885, 23.241], [9.183, 9.883, 21.844], [10.476, 8.089, 19.968], [2.551, 3.346, 17.72], [6.458, 2.884, 21.638], [9.389, 4.61, 18.304], [5.594, 2.937, 14.322], [7.888, 4.609, 19.758], [7.706, 2.882, 23.226], [3.613, 8.135, 23.657], [5.044, 4.637, 22.121], [1.53, 2.884, 19.526], [6.684, 6.295, 19.512], [1.21, 2.879, 21.658], [3.929, 2.886, 21.842], [9.616, 8.108, 18.127], [1.583, 9.96, 19.628], [0.313, 10.05, 18.092], [5.044, 8.139, 22.119], [5.046, 1.137, 22.12], [0.132, 8.293, 16.341], [1.169, 8.136, 23.618], [8.852, 4.632, 23.658], [2.511, 8.259, 19.509], [10.299, 8.135, 22.143], [5.2, 2.884, 18.147], [9.225, 0.516, 16.443], [8.138, 9.428, 18.512], [1.17, 1.136, 23.618], [8.856, 1.131, 23.659], [8.538, 3.474, 14.314], [9.183, 6.384, 21.848], [3.612, 4.636, 23.656], [2.402, 9.401, 16.058], [4.126, 1.366, 16.295], [0.623, 4.262, 13.433], [2.87, 6.259, 17.922], [4.327, 3.028, 15.428], [1.395, 3.058, 16.368], [4.473, 4.791, 16.168], [7.867, 6.987, 14.463], [4.325, 1.291, 18.198], [4.778, 9.761, 13.92], [0.004, 4.146, 16.007], [2.553, 9.889, 12.647], [2.307, 4.854, 14.03], [9.285, 6.016, 14.684], [7.116, 2.663, 13.602], [3.452, 5.071, 12.768], [1.267, 1.352, 15.959], [7.228, 2.802, 11.8], [8.405, 9.94, 13.672], [7.935, 8.69, 14.963], [1.924, 6.285, 14.898], [0.156, 2.766, 18.06], [0.341, 10.293, 15.88]]}, "structure_after_r2SCAN": {"cell_angstrom": [10.5, 10.5, 29.0], "elements": "Si Si Si O O Si O Si O O O O O Si O Si O Si O O O Si O O Si O O O O O Si Si Si O Si Si O Si O O O O Si O Si O O O O O Si Si O O O Si Si O O O Si O O Si O O O O O O O O Hf O O O Hf O O O O O O O O O O O Hf Hf O O O O Hf O Hf Hf Hf Hf Hf O O O O Hf O Hf O Hf Hf O O O O Hf O O Hf O Hf Hf Hf O O Hf Hf O Hf Hf O O O O Hf O O O O O O O O O O O O Al Al O Al Al O O O Al O Al O O O Nb O O O Nb", "tags": "1000001001111010101000100000111111001100000110100011111111101111011010001222122122122221111112211121212112121222112111222112211122122121112212211111111111111111111111", "positions_angstrom": [[4.44, 6.204, 11.935], [4.351, 6.326, 8.923], [2.448, 8.462, 8.074], [2.838, 4.144, 6.234], [7.627, 9.33, 5.376], [5.653, 1.527, 7.823], [5.188, 0.737, 9.125], [7.677, 0.293, 6.07], [6.146, 0.677, 6.504], [9.895, 2.686, 12.016], [4.709, 7.625, 15.975], [3.838, 6.327, 10.438], [4.141, 7.612, 12.707], [7.079, 5.138, 6.176], [8.522, 10.014, 11.801], [1.261, 4.443, 6.484], [1.322, 3.876, 10.721], [0.442, 7.311, 6.424], [4.617, 9.502, 10.978], [1.574, 8.473, 6.69], [0.241, 3.421, 5.682], [9.214, 2.897, 5.999], [8.545, 5.053, 11.996], [8.537, 1.519, 5.34], [8.112, 7.9, 6.006], [5.745, 7.101, 8.764], [7.882, 7.853, 7.627], [10.353, 6.924, 7.875], [9.339, 3.909, 9.848], [6.833, 6.252, 15.061], [0.099, 7.534, 9.367], [9.567, 10.173, 10.576], [7.609, 6.322, 11.636], [0.24, 6.13, 10.164], [7.291, 6.694, 8.616], [4.309, 4.074, 6.912], [7.786, 0.944, 14.136], [5.646, 6.256, 16.08], [3.362, 9.729, 8.422], [4.557, 2.524, 7.225], [8.149, 4.062, 5.615], [8.451, 0.153, 7.488], [8.473, 1.536, 8.357], [9.595, 8.722, 9.838], [4.0, 10.404, 9.758], [7.405, 5.312, 7.768], [1.507, 8.325, 9.379], [3.285, 7.091, 7.988], [7.002, 2.208, 8.426], [9.685, 7.836, 5.572], [4.146, 9.21, 12.526], [8.69, 3.563, 11.336], [7.934, 6.653, 10.073], [2.93, 3.45, 14.987], [10.515, 10.149, 13.968], [10.02, 4.49, 14.596], [1.937, 0.514, 11.711], [9.113, 0.982, 9.735], [0.522, 10.488, 11.19], [4.376, 4.826, 8.347], [0.897, 3.183, 12.117], [6.037, 5.967, 11.789], [1.818, 1.927, 12.515], [0.331, 4.584, 9.607], [0.984, 4.418, 8.103], [2.864, 0.828, 10.425], [8.03, 7.459, 12.691], [9.368, 2.627, 7.597], [3.268, 1.102, 19.011], [7.318, 6.586, 5.442], [1.026, 5.926, 5.846], [5.529, 4.662, 5.987], [9.824, 1.146, 18.27], [4.55, 6.401, 21.708], [7.037, 1.155, 23.467], [4.55, 9.901, 21.71], [4.563, 4.64, 18.212], [7.079, 6.402, 21.51], [1.832, 6.397, 21.531], [3.227, 4.619, 19.803], [7.036, 4.653, 23.464], [4.237, 1.147, 23.528], [5.807, 1.153, 19.827], [9.477, 8.149, 23.53], [1.791, 4.648, 23.487], [7.037, 8.158, 23.46], [9.806, 2.894, 21.716], [8.734, 2.929, 17.873], [6.962, 9.946, 19.313], [7.276, 2.902, 19.358], [6.322, 8.101, 19.842], [0.656, 4.605, 19.786], [5.923, 4.722, 19.847], [7.079, 9.908, 21.506], [3.088, 6.398, 23.111], [0.715, 1.182, 19.93], [2.173, 6.437, 19.445], [2.481, 7.34, 16.354], [10.924, 1.146, 22.01], [4.719, 9.849, 15.756], [8.33, 9.899, 23.095], [8.293, 1.127, 19.568], [1.833, 9.899, 21.53], [5.68, 10.166, 17.696], [0.936, 6.378, 17.821], [3.088, 2.897, 23.11], [6.126, 6.113, 17.68], [10.921, 4.646, 22.013], [8.868, 6.536, 18.131], [8.329, 6.399, 23.097], [3.088, 9.898, 23.111], [9.806, 9.897, 21.714], [11.06, 8.098, 19.848], [3.045, 3.37, 17.599], [7.081, 2.897, 21.508], [9.923, 4.627, 18.16], [5.88, 2.938, 14.287], [8.437, 4.619, 19.62], [8.329, 2.896, 23.097], [4.237, 8.148, 23.527], [5.668, 4.651, 21.991], [2.089, 2.895, 19.406], [7.225, 6.301, 19.359], [1.834, 2.893, 21.528], [4.552, 2.9, 21.712], [10.151, 8.123, 18.013], [2.133, 9.968, 19.481], [0.842, 10.04, 17.966], [5.667, 8.152, 21.989], [5.669, 1.151, 21.99], [0.564, 8.296, 16.202], [1.793, 8.15, 23.488], [9.475, 4.646, 23.528], [3.071, 8.285, 19.331], [10.922, 8.149, 22.013], [5.725, 2.878, 18.014], [9.665, 0.453, 16.378], [8.671, 9.395, 18.449], [1.793, 1.15, 23.488], [9.479, 1.145, 23.529], [8.821, 3.49, 14.342], [9.807, 6.398, 21.718], [4.236, 4.65, 23.526], [2.819, 9.411, 15.96], [4.511, 1.357, 16.234], [0.868, 4.267, 13.422], [3.413, 6.26, 17.826], [4.63, 3.034, 15.385], [1.769, 3.042, 16.329], [4.849, 4.805, 16.076], [8.219, 6.994, 14.38], [4.865, 1.282, 18.087], [4.993, 9.802, 13.797], [0.337, 4.16, 15.998], [2.661, 9.897, 12.645], [2.573, 4.832, 13.979], [9.626, 6.03, 14.657], [7.406, 2.65, 13.628], [3.688, 5.034, 12.713], [1.649, 1.357, 15.83], [7.41, 2.764, 11.835], [8.643, 9.949, 13.677], [8.227, 8.669, 14.967], [2.27, 6.265, 14.864], [0.701, 2.739, 17.942], [0.771, 10.276, 15.721]]}, "run_times": ["melt and quench of 2 cells with the learned potential PET-MAD, 64 runs (166 atoms): 2,433 to 7,485 s each on 4 vCPUs (AMD EPYC, Intel Xeon).", "r²SCAN relaxation, 128 runs (166 atoms): 93 to 1,123 s each on 16 vCPUs (AMD EPYC, Intel Xeon).", "HSE06 single point, 4 runs (166 atoms): 483 to 681 s each on 16 vCPUs (AMD EPYC)."]}